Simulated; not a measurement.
{"formula": "EuPtIn4", "space_group": "Cmcm", "property": "Mössbauer parameters", "of": {"nucleus": "151Eu"}, "method": {"name": "r²SCAN", "program": "dft", "known_error": "In our tests its isomer shifts missed 26 measured ones by 1.3 mm/s on average, of a range of 14."}, "notes": ["The parameters are for atoms at rest. Velocities are for the γ ray of 21.54 keV. The coupling is eQVzz, for the ground level's tabulated quadrupole moment Q of +903 mb (Stone, IAEA, INDC(NDS)-0833, 2021).", "The isomer shift is against EuF₃, from the density at the nucleus by a straight line that is fitted to the measured shifts of 26 sites. It spreads the shifts of Eu(II) about half as widely again as they are measured. For Eu(III) it has held only in oxides and a fluoride. Beside Cl and Br, r²SCAN left that ion partly divalent, and its shift 4 mm/s too low. We haven't compared this nucleus's calculated couplings with measured ones.", "Spin–orbit coupling is left out, which can move the gradients at and beside Eu, Pt and In. In our tests it moved some heavy elements' by next to nothing, and Bi's in Bi₂Se₃ by over half.", "The gradients are those of the magnetic state, whose order, uneven filling of the orbitals or slight distortion can give a site a gradient or an asymmetry that the structure's symmetry forbids.", "In a metal, Eu that is really trivalent or of intermediate valence can come out too nearly divalent, with a shift that is several mm/s too low.", "The remaining notes are on the crystal's structure and ground state.", "r²SCAN puts Eu's filled 4f levels too high, which narrows the gap of a compound of divalent Eu or closes it, and its volume can be 5% too small.", "r²SCAN can choose the wrong magnetic order in a metal."], "structure": {"cell": {"a": 4.554, "b": 17, "c": 7.415}, "sites": [["Eu", "4c", 0, 0.3752, 0.25], ["Pt", "4c", 0, 0.7236, 0.25], ["In", "4a", 0, 0, 0], ["In", "4c", 0, 0.5661, 0.25], ["In", "8f", 0, 0.1835, 0.0475]], "relaxed_in": "r²SCAN", "starting_structure": "a calculated one from the Open Quantum Materials Database"}, "values": {"sites": {"Eu": {"isomer_shift_mm_per_s": -10.4, "quadrupole_coupling_mm_per_s": 12.72, "Vzz_1e21_V_per_m2": 10.1, "asymmetry": 0.02, "Vzz_axis": "along c"}}}, "ground_state": {"method": "r²SCAN", "program": "dft", "energy_above_hull_meV_per_atom": 0, "magnetic_order": "antiferromagnetic"}, "notes_on_the_results": {"notes": ["No hyperfine field is given, since in our tests at Eu and Gd its contact part was 3 to 8 times the whole measured field.", "The remaining notes are on the crystal's structure and ground state.", "Spin–orbit coupling takes the ground state's density of states at the Fermi level from 0.39 to 0.47 per eV per atom."]}, "run_times": {"this_property": ["r²SCAN single point with electric field gradients (24 atoms, 392 k-points, spin-polarised): 2.5 min on 32 vCPUs (AMD EPYC).", "r²SCAN single point with electric field gradients (24 atoms, 180 k-points, spin-polarised): 1.8 min on 16 vCPUs (AMD EPYC).", "Together these used 1.8 vCPU-hours."]}}